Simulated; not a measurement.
{"material": "amorphous Al₃₇Si₃₄B₂₉ oxynitride with 24% N", "nominal_atomic_percent": {"Al": 14.85, "B": 11.64, "N": 14.37, "O": 45.49, "Si": 13.65}, "how_its_cells_were_made": "The learned potential PET-MAD-S 1.6 cooled 6 melts of about 100 atoms (starting temperature 3900 to 4300 K) at 110 to 120 K/ps, with its pressure corrected to DFT's, to 45% of their starting temperature, and then to 300 K in a few ps. VASP, in r²SCAN+rVV10 without spin, then relaxed each glass's atoms and volume at 0 K. Springs kept the hot anions from pairing. So fast a quench leaves more disorder than a real glass has, and the composition may really crystallise or unmix.", "caution": "Some of these results are doubtful; see the notes after them.", "cell": "Number 5 of 6. One cell's values scatter about the glass's.", "atoms_in_the_cell": {"Al": 15, "B": 11, "N": 14, "O": 46, "Si": 14}, "structure": {"method": "A learned potential's quench, last relaxed in r²SCAN+rVV10 by our DFT code.", "cubic_cell_side_angstrom": 10.533, "positions_angstrom": {"Al": [[1.09, 4.8, 7.3], [6.4, 5.34, 6.86], [7.62, 8.17, 1.9], [7.8, 2.98, 4.91], [9.85, 9.72, 2.42], [4.5, 9.31, 3.6], [1.93, 10.4, 3.01], [8.39, 0.1, 6.68], [9.28, 2.18, 0.9], [3.64, 10.35, 6.86], [10.52, 1.45, 8.48], [2.43, 3.45, 3.05], [5.44, 3.71, 3.29], [2.79, 2.4, 6.41], [3.75, 4.15, 8.32]], "B": [[6.07, 3.39, 8.96], [9.75, 4.88, 0.85], [8.29, 6.97, 8.0], [1.53, 7.2, 9.03], [7.89, 8.61, 4.69], [0.2, 3.64, 9.58], [9.95, 1.29, 3.57], [5.97, 6.09, 1.53], [1.55, 8.76, 0.54], [5.69, 7.12, 4.75], [5.65, 8.09, 0.19]], "N": [[0.04, 4.7, 5.83], [5.24, 5.96, 5.55], [3.54, 10.33, 8.61], [5.46, 3.37, 10.25], [10.12, 0.56, 6.96], [0.82, 7.93, 10.14], [0.48, 3.32, 8.33], [5.28, 2.18, 2.17], [9.54, 2.47, 4.37], [2.96, 4.41, 6.69], [7.17, 6.45, 2.17], [0.34, 0.16, 4.1], [10.32, 3.67, 0.32], [9.58, 0.98, 2.21]], "O": [[6.33, 8.88, 1.04], [2.58, 6.62, 5.16], [7.84, 4.46, 6.11], [5.25, 4.92, 1.81], [2.76, 7.66, 8.61], [9.17, 8.5, 1.05], [9.54, 5.99, 0.09], [2.14, 0.63, 6.3], [3.53, 1.37, 0.25], [8.35, 8.87, 3.35], [2.71, 9.09, 3.99], [5.38, 6.77, 0.52], [3.88, 10.25, 2.26], [4.97, 7.66, 3.73], [7.1, 2.58, 8.6], [8.48, 9.28, 5.65], [7.47, 10.52, 8.14], [1.75, 2.73, 5.03], [5.87, 2.75, 4.76], [5.54, 10.44, 4.45], [8.86, 6.07, 4.31], [7.07, 6.42, 8.03], [3.06, 3.78, 1.45], [9.13, 6.69, 6.93], [7.21, 4.16, 3.54], [1.26, 0.94, 9.54], [5.14, 8.5, 9.55], [1.1, 8.83, 5.97], [6.93, 7.68, 5.02], [9.12, 1.37, 9.72], [7.36, 1.32, 5.8], [8.77, 7.8, 9.01], [2.87, 8.96, 0.31], [2.56, 1.62, 2.76], [7.73, 2.94, 1.11], [9.33, 4.86, 2.13], [3.78, 4.3, 4.03], [3.51, 5.04, 9.78], [0.98, 6.14, 8.41], [4.48, 1.34, 6.3], [3.16, 2.41, 8.31], [6.59, 0.91, 10.53], [3.81, 8.78, 6.18], [0.91, 4.17, 3.26], [1.04, 9.39, 1.72], [5.51, 4.17, 7.93]], "Si": [[5.78, 1.23, 5.3], [4.22, 4.33, 0.51], [9.7, 7.56, 10.3], [6.3, 2.31, 0.83], [2.84, 1.12, 9.35], [0.66, 10.45, 5.84], [3.9, 1.28, 1.81], [9.14, 5.52, 5.82], [3.64, 5.36, 5.37], [3.59, 8.84, 9.37], [8.14, 5.39, 3.02], [7.54, 1.12, 9.24], [2.5, 8.23, 5.39], [0.34, 3.53, 4.64]]}}, "density": {"method": "The volume that VASP's r²SCAN+rVV10 gave after the learned potential's quench.", "known_error": "It was 4% from the measured density (root mean square) in 45 oxide glasses and dense films.", "g_per_cm3": 2.63}, "thermal_conductivity": {"method": "Calculated by the harmonic theory of Allen and Feldman, in r²SCAN+rVV10 without spin, by our plane-wave PAW DFT code. That relaxed the cell's atoms again at its volume, to 0.003 eV/Å, and found its force constants by perturbation theory, at 500 eV and Γ. They were interpolated to 4×4×4 wavevectors, with the long-ranged forces of the Born charges. A mode's diffusivity sums its couplings to the others by the heat flux, and we gave that sum's delta function a Gaussian's standard deviation of 1.7 meV, which is four spacings of the lower half of the modes. The modes have Bose–Einstein statistics, and the structure is frozen at every temperature. Anharmonicity, the long free paths of sound waves, any electrons' heat and a film's interfaces are left out.", "known_error": "It usually reads low, and it failed its check on films. For about 55 bulk oxide glasses at room temperature, it gave a median 0.8 of the measured value, and 0.65 to 1.1 for eight in ten. About a quarter of those were measured as diffusivities, which we multiplied by our own heat capacities. For 19 oxide and nitride films the median was 0.8 too, but that range was 0.5 to 1.6, and it predicted the changes between one laboratory's films no better than assuming none. In–Zn and In–Ga–Zn oxides read 0.45 to 0.75, and no oxide of Hf or Zr could be checked. Other temperatures are nearly unchecked, and the cold values can be much lower still, as Si₃N₄'s was at 100 K.", "at_300_k_w_per_m_k": 1.0, "along_x_y_and_z_at_300_k_w_per_m_k": [1.02, 0.881, 1.11], "by_temperature_w_per_m_k": {"100 K": 0.42, "150 K": 0.638, "200 K": 0.799, "250 K": 0.917, "300 K": 1.0, "400 K": 1.12, "500 K": 1.19, "600 K": 1.24}}, "dielectric_response": {"method": "Perturbation theory in r²SCAN+rVV10 by our DFT code, on a shifted 2×2×2 mesh, with the ions' part from the harmonic modes at Γ. One soft mode can dominate that part in a cell.", "known_error": "These weren't themselves checked against measurements. In 356 oxide cells both constants were a median 2% above those of a method in VASP, whose static constant erred by about 25% against measured oxides. That one was 1.6 to 1.8 times too high for five of nine films with much La or Zr, and only 0.4 to 0.6 of the four highest measured constants, those of Nb₂O₅, SrTa₂O₆, LaLuO₃ and a bismuth borate.", "electronic_dielectric_constant": 2.76, "static_dielectric_constant": 5.97, "mean_born_charges_e": {"Al": 2.75, "B": 2.13, "N": -2.05, "O": -1.75, "Si": 3.17}}, "notes_on_the_results": {"caution": ["In this cell, as last relaxed in r²SCAN+rVV10 by our DFT code, boron has only two neighbours within 2 Å at 1 of 11 sites. The learned potential's fast quench often leaves such atoms, which a real glass needn't have. In r²SCAN+rVV10, cells with them typically have a harmonic mode at 1,800 to 2,100 cm⁻¹, which cells without them lack."]}, "run_times": ["r²SCAN+rVV10 relaxation, perturbation theory with a field and Allen–Feldman sums in our DFT code (100 atoms): 341 s on 16 vCPUs (AMD EPYC)."]}